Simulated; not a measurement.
{"formula": "Li3Ce2PaS6", "space_group": "C2/m", "property": "relaxed structure and formation energy", "method": {"name": "r²SCAN", "program": "dft", "known_error": "On compounds of Pa to Cm in our tests, with or without rVV10, it missed over 50 measured formation enthalpies by 0.07 to 0.08 eV per atom and 147 volumes by 2.2% on average. Its competing phases and elements may have used any of our builds. Put on one zero, their energies agreed within 0.13 meV per atom in nine of ten, but about one magnetic run in fifty ended in another state."}, "notes": ["A learned potential took the relaxation's first steps, and DFT finished it. No distortion of lower symmetry was looked for, except any that an order of spins or orbitals brings, so the crystal may be unstable against one.", "The values with spin–orbit coupling rest on a further run, with no atom moved and the spins started along c. All the others leave it out. With Pa to Cm we haven't tested the coupling's effect on the formation energy against measurement, and it can differ much between functionals and between programs.", "The hull is built from a list of measured and predicted phases of these elements, in the same method. Most of those were relaxed by a learned potential and then loosely by DFT, which in a few left the potential's cell as it was.", "In our tests the cohesive energies of Th to Cm missed by up to 1 eV per atom.", "The states at the Fermi level are averaged over about 0.1 eV.", "A label such as Li1 counts that element's sites, in the structure's order.", "The formation energy is relative to bcc Li, fcc Ce, tetragonal Pa and orthorhombic S₈.", "Our list of phases has no other structure of this formula, so none was compared.", "Few compounds of Pa have been made, so a missing competing phase is likelier than usual.", "r²SCAN leaves the 4f electron of trivalent Ce at the Fermi level, which can make an insulator a metal. A partly filled 4f shell has several states in r²SCAN, and a calculation can end in one that is up to 0.1 eV per atom above the lowest.", "A partly filled 5f shell has several states in r²SCAN, and a calculation can end in one that is up to 0.1 eV per atom above the lowest, with another gap and another ranking of the magnetic orders.", "The moments on protactinium are the spins alone, without the orbital moment, which opposes the spin and is usually as large or larger. The real moments on protactinium, and their order, may be quite different, or they may vanish.", "Protactinium has no stable isotope, so this crystal is radioactive.", "r²SCAN puts the filled 5f levels of protactinium too high and the empty ones too low, which can close a gap, and then makes its magnetic order unreliable.", "r²SCAN can give a metal moments that are too large, or that the real one lacks, and can choose the wrong order.", "The moment on Ce is the spin alone, without the orbital moment, which opposes the spin and is usually larger."], "caution": "Some of these results are doubtful; see the notes after them.", "structure": {"cell": {"a": 7.001, "b": 12.169, "c": 6.641, "beta": 110.39}, "sites": [["Li", "2a", 0, 0, 0], ["Li", "4g", 0, 0.3442, 0], ["Ce", "4h", 0, 0.1686, 0.5], ["Pa", "2d", 0, 0.5, 0.5], ["S", "4i", 0.26, 0, 0.7543], ["S", "8j", 0.2465, 0.3402, 0.7594]], "relaxed_in": "r²SCAN", "before_relaxation": {"source": "a calculated one from the Alexandria database", "space_group": "C2/m", "cell": {"a": 6.898, "b": 11.96, "c": 6.632, "beta": 110.22}, "sites": [["Li", "2a", 0, 0, 0], ["Li", "4g", 0, 0.3386, 0], ["Ce", "4h", 0, 0.1675, 0.5], ["Pa", "2d", 0, 0.5, 0.5], ["S", "4i", 0.2623, 0, 0.7561], ["S", "8j", 0.2475, 0.3392, 0.7601]]}}, "values": {"formation_energy_eV_per_atom": -1.914, "energy_above_hull_meV_per_atom": 64, "cohesive_energy_eV_per_atom": 4.98, "band_gap_eV": 0.0, "states_at_fermi_level_per_eV_per_atom": 0.51, "unenhanced_sommerfeld_coefficient_mJ_per_K2_per_mol_of_atoms": 1.21, "density_g_per_cm3": 4.54, "volume_Å3_per_atom": 22.09, "magnetic_order": "ferromagnetic", "kind_of_order_is_decided_in_this_method": false, "net_moment_μB_per_formula_unit": 3.93, "formation_energy_with_spin_orbit_eV_per_atom": -1.912, "band_gap_with_spin_orbit_eV": 0.0, "states_at_fermi_level_with_spin_orbit_per_eV_per_atom": 0.54, "dimensions_of_bonding": 3, "is_polar": false, "nearest_neighbours_Å": {"Li–S": 2.68, "Pa–S": 2.77, "Ce–S": 2.87}, "neighbours": {"Li1": "6 S (4 at 2.74 and 2 at 2.84 Å) [LiS₆ octahedron, angles 85 to 95°]", "Li2": "6 S (2 at 2.68, 2 at 2.73 and 2 at 2.96 Å) [LiS₆ octahedron, uneven bonds, angles 81 to 94°]", "Ce": "6 S at 2.87 Å [CeS₆ octahedron, angles 86 to 92°]", "Pa": "6 S at 2.77 Å [PaS₆ octahedron]", "S1": "3 Li (2 at 2.68 and 1 at 2.84 Å), 1 Pa at 2.77 Å and 2 Ce at 2.87 Å", "S2": "3 Li (1 at 2.73, 1 at 2.74 and 1 at 2.96 Å), 1 Pa at 2.77 Å and 2 Ce at 2.87 Å"}, "shortest_distances_of_other_pairs_Å": {"Li–Li": 3.79, "Li–Pa": 3.82, "Li–Ce": 3.9}, "lowest_mixture_of_other_formulas": [{"formula": "LiCeS2", "space_group": "Pnma", "share_of_atoms": 0.667, "formation_energy_eV_per_atom": -2.09, "structure_is_by_analogy": true}, {"formula": "Pa2S3", "space_group": "Pnma", "share_of_atoms": 0.208, "formation_energy_eV_per_atom": -1.901, "structure_is_by_analogy": true}, {"formula": "Li2S", "space_group": "Fm-3m", "share_of_atoms": 0.125, "formation_energy_eV_per_atom": -1.511, "structure_is_from": "the Materials Project"}], "energy_above_that_mixture_meV_per_atom": 64}, "notes_on_the_results": {"notes": ["Through its 6 S, each Li shares edges with 6 Li, 4 Ce and 2 Pa, and corners with 4 Ce and 2 Pa. Through its 6 S, Ce shares edges with 6 Li, 3 Ce and 3 Pa, and corners with 6 Li. Through its 6 S, Pa shares edges with 6 Li and 6 Ce, and corners with 6 Li.", "The magnetic order is undecided, since the lowest states are too close to rank with confidence."]}, "run_times": {"relaxation_and_ground_state": ["The learned potential PET-MAD, first guess at the structure, which DFT may not use (12 atoms): 15 s on 4 vCPUs (AMD EPYC).", "r²SCAN single point (12 atoms, 36 k-points, spin-polarised): 79 s on 4 vCPUs (Intel Xeon).", "r²SCAN single point, 20 runs (spin-polarised): from 19 s (12 atoms, 120 k-points, light settings) to 9.0 min (48 atoms, 96 k-points) on 16 vCPUs, summing to 39 min.", "r²SCAN relaxation, 3 runs (spin-polarised): from 4.4 min (12 atoms, 180 k-points, 9 steps) to 13 min (48 atoms, 45 k-points, 5 steps) on 16 vCPUs (Intel Xeon), summing to 22 min.", "r²SCAN single point (12 atoms, 135 k-points, light settings): 20 s on 4 vCPUs (Intel Xeon).", "r²SCAN single point, 4 runs (24 atoms, spin-polarised, light settings): from 29 s (90 k-points) to 57 s (80 k-points) on 16 vCPUs (Intel Xeon), summing to 2.6 min.", "r²SCAN single point with band energies, 3 runs (12 atoms, 384 k-points, spin-polarised): from 2.8 min (bands at 15 k-points) to 3.8 min (bands at 266 k-points) on 16 vCPUs (Intel Xeon), summing to 10 min.", "r²SCAN single point with density of states (12 atoms, 80 k-points, 640-point k-mesh for the density of states, spin-polarised): 67 s on 16 vCPUs (Intel Xeon).", "r²SCAN+SOC single point with density of states (12 atoms, 80 k-points, 640-point k-mesh for the density of states): 18 min on 16 vCPUs (Intel Xeon).", "Together these used 25 vCPU-hours."]}}